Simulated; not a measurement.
{"formula": "Al2Te3", "space_group": "R3", "property": "spin–orbit splittings at the band edges", "method": {"name": "r²SCAN with spin–orbit coupling", "program": "dft", "known_error": "In our tests on 11 semiconductors with no atom heavier than tellurium, r²SCAN's split-off energies were typically 5% under the measured ones (in Carrier and Wei, arXiv:cond-mat/0403409), while its gaps are usually too narrow, and its spin splittings have had only one test against measurement (Sakano et al., arXiv:1205.3005)."}, "notes": ["The bands, and so the gap, were made self-consistent with spin–orbit coupling, with no atom moved.", "Coordinates of k are in the reciprocal axes of the conventional cell.", "The remaining notes are on the crystal's structure and ground state.", "Without spin–orbit coupling, a narrow gap in r²SCAN+rVV10 of a compound of Sb, Te, Hg or Tl can be too wide as well as too narrow.", "With spin–orbit coupling a gap in r²SCAN+rVV10 is usually too narrow, so it needn't be nearer the real one than the gap without."], "caution": "The crystal's structure or ground state is in some doubt; see the notes after the results.", "values": {"r²SCAN_gap_without_the_coupling_eV": 1.1, "r²SCAN_gap_with_the_coupling_eV": 0.84, "valence_top_at": "Γ", "conduction_bottom_at": "near k = (0.44, 0.11, 0)", "valence_spin_splitting_meV": 0, "valence_spin_splitting_coefficient_α_eV_Å": 0.06, "conduction_spin_splitting_meV": 21}, "measured": ["Measured on Al2Te3 (phase not stated): band gap 2.4 eV.", "Measured on Al2Te3 (phase not stated): band gap 2.5 eV."], "structure": {"cell": {"a": 7.24, "c": 20.898}, "sites": [["Al", "3a", 0, 0, 0], ["Al", "9b", -0.0093, 0.3227, 0.4692], ["Te", "3a", 0, 0, 0.1942], ["Te", "3a", 0, 0, 0.5295], ["Te", "3a", 0, 0, 0.8596], ["Te", "9b", 0.0206, 0.3362, 0.3492]], "relaxed_in": "r²SCAN+rVV10", "starting_structure": "a calculated one from the Materials Project"}, "ground_state": {"method": "r²SCAN+rVV10", "program": "dft", "energy_above_hull_meV_per_atom": 60, "magnetic_order": "none"}, "notes_on_the_results": {"notes": ["Without the coupling, the valence edge at Γ has three levels within 1.00 eV. With it, the second pair of levels there lies 405 meV lower than the first, and the third 1.33 eV lower. The closest fit to one threefold level has a split-off energy of 664 meV. That doesn't count as a value, since levels so far apart may be unrelated, and fit by chance.", "Without the coupling, the conduction edge isn't a threefold level that lies clear of the other bands, so it gets no split-off energy.", "Spins at the valence edge: the band's two branches lie within 1 meV of each other. Near Γ they part by 2αk, with a linear coefficient α of 0.06 eV Å along [0 0 1] and next to nothing across it. The spins keep mostly to one axis, along [0 0 1]. Their component along it makes up 100% of their squared length, with each direction of k weighted by its splitting squared. Rashba's pattern makes up 0% of the spins' squared length, with the same weights.", "Spins at the conduction edge: the band's two branches lie 21 meV apart. The edge lies 0.179 Å⁻¹ from the zone-boundary point k = (0.5, 0, 0.5), where time reversal makes them meet, and 157 meV lower than the band there. That is more than the splitting, so the edge has been moved by something else, and no linear coefficient describes it. Close to that point the band's branches part by 2αk, with α of 0.40 eV Å along [2 1 0], 0.20 along [0 2 3], and next to nothing at right angles to both, which doesn't count as the edge's.", "The remaining notes are on the crystal's structure and ground state.", "The crystal's relaxation moved far from the starting structure.", "The crystal's strongest bonds, judged by their lengths, formed layers before its relaxation, and now form a three-dimensional network.", "The crystal lies 60 meV per atom above another structure of this formula, one from the Materials Project in space group P2_1/c."]}, "run_times": {"this_property": ["r²SCAN single point, 2 runs (10 atoms): 17 s (50 k-points) and 20 s (5×5×5 k-mesh) on 4 vCPUs (Intel Xeon).", "r²SCAN single point with band energies, 3 runs (10 atoms, 50 k-points): from 22 s (bands at 19 k-points) to 34 s (bands at 51 k-points) on 4 vCPUs (Intel Xeon), summing to 86 s.", "r²SCAN+SOC single point with band energies (10 atoms, 50 k-points, with a search for the band edges over many further k-points): 32 s on 16 vCPUs (Intel Xeon).", "Together these used 17 vCPU-minutes."]}}